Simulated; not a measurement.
{"conductor": "NbAs (TaAs type)", "space_group": "I4_1md (109)", "shape": "a free-standing (112) film whose faces are the two unlike sides of one cut, with the upper ending in Nb", "atoms_in_the_bare_cut's_repeat": "Nb10As10", "cover_on_the_upper_face": "F", "nominal_thickness_nm_at_r²SCAN's_lattice": 1.13, "series": ["The (112) films of NbAs (TaAs type) whose faces are the two unlike sides of one cut, with the upper ending in Nb, with F on the upper face", "Covers on the 1.13 nm (112) film of NbAs (TaAs type) whose faces are the two unlike sides of one cut, with the upper ending in Nb"], "about": "The ballistic conductance counts the channels that are open along the current, with the atoms at rest. It's the most that this perfect periodic structure could pass, with ideal contacts, and isn't a resistivity: a real line conducts far less once it's longer than a mean free path, and roughness can scatter its surface's states most.", "method": "Plane-wave PAW DFT in VASP, in r²SCAN, PBEsol, RPBE and PBEsol+SOC, at 450 eV, with the datasets F, As and Nb_pv, about 13 Å of vacuum and no dipole correction. The structure is r²SCAN's, and in PBEsol and RPBE it's scaled evenly to that method's own bulk volume, without being relaxed again. PBEsol+SOC adds spin–orbit coupling to PBEsol's converged potential, without further self-consistency. The self-consistent run, which gives the work function, has a Gaussian smearing of 0.06 eV, and k-points that span 60 Å or more. In its fixed potential we took the bands and their slopes at 216 k-points in r²SCAN. Our own script then continued each level linearly across its cell of that mesh, found the chemical potential at 300 K, and averaged the number of open channels over the electrons' energies. The bulk's values are calculated likewise, along the same direction, with our tests' finer mesh and shorter step, which may still leave them a few per cent too high. The nominal thickness is that of a layer that holds the conductor's atoms at the bulk's mean volume for an atom. The adsorption energy is over the bare film and half of a molecule of F2, at 0 K and with no zero-point energy, so a negative one binds. 1 fΩ m² is 10⁻¹⁵ Ω m², and one quantum is 77.5 µS.", "structure_found_by": "It's a flat cut through the crystal. It keeps r²SCAN's bulk lattice along its plane, in the shortest repeat. PBEsol relaxed all its atoms, both as cut and from a shaken start with no symmetry. The shaken one ended no lower, to within 7 meV, so r²SCAN then relaxed the other. Longer repeats and other packings weren't searched, so it needn't be the lowest form, and a real film might reconstruct or break up. One F atom in each repeat was then set on the upper face at 6 places in turn, and the whole film was shaken and relaxed in PBEsol. Those ended up to 0.26 eV apart, and r²SCAN relaxed the lowest, in any symmetry that it nearly had and that cost it no energy. It did the same for the next that was over 0.02 eV higher, and this is the lower of the two. Other coverages, other orders and starts beneath the face weren't tried. The cover has one atom in each repeat of the bare film, or 3.2 per nm². It's perfectly ordered, so it changes the bands but scatters nothing. Its atoms lie 4.9 Å apart, in rows that are 6.4 Å apart and run at 0° to [1-10] and 90° to [11-1]. r²SCAN's relaxation has 0.1 eV of smearing, and k-points that span 40 Å or more. With those it also tried a start with parallel moments and one with mixed signs. The cell is 0.071 eV lower with moments, so it was relaxed again with them, and the other methods start from those. Each method's final run also started from larger moments, whose state is taken, with no further relaxation, if it's over 3 meV lower. Another magnetic order may be lower still. The bare film, with which it's compared, is magnetic.", "tests": "Our sums gave free electrons' exact conductance within 1% in one, two and three dimensions, but they can miscount at a node or a small gap, usually upwards, unless the mesh there is very fine. Several metals' bulk conductances are within about 1% of those that a second code, our DFT code, gave by another method, and CoSi's and CuAl2's within 3%. A finer mesh moved most tested bulks' by at most about 1%. In seven films, of Cu, Ru, Mo, NiAl, MoP, CoSi and NbAs, a cutoff of 600 eV, 5 Å more vacuum, denser k-points or a finer mesh for the bands moved r²SCAN's conductance by at most 1.1%, its excess energy by 0.4% and its work function by 0.03 eV (0.7%). ", "lab_check": "The conductance hasn't been checked against measurements. The work functions missed our check, on 24 clean faces of ten elements, in films of 1.5 nm or more, against Derry, Kern and Worth's recommended values (as arXiv:1902.07811 quotes them). On average r²SCAN's were 0.28 eV (5.9%) off, PBEsol's 0.20 eV (4.2%) and RPBE's 0.41 eV (8.7%), mostly too low, where our mark was 5%. Their changes between faces were 38 to 43% off, against a mark of 35%, though about 89% had the right sign.", "doubts": ["Some of these results are doubtful; see the notes after them."], "results": {"r²SCAN": {"ballistic_conductance_along": {"[1-10]": {"in_quanta_of_2e2_over_h_per_nm_of_width": 0.943, "per_area_of_the_cross_section_per_fOhm_m2": 0.0645, "the_bulk's_per_fOhm_m2": 0.0521, "over_the_bulk's": 1.24, "over_the_bare_film's": 1.33, "quanta_with_the_chemical_potential_shifted_by_eV": {"-0.2": 1.75, "-0.1": 1.16, "+0.1": 1.84, "+0.2": 2.99}, "percent_in_the_up_spin": 90, "conductivity_over_the_bulk's_if_all_states_had_one_lifetime": 0.553}, "[11-1]": {"in_quanta_of_2e2_over_h_per_nm_of_width": 0.656, "per_area_of_the_cross_section_per_fOhm_m2": 0.0449, "the_bulk's_per_fOhm_m2": 0.0291, "over_the_bulk's": 1.54, "over_the_bare_film's": 0.619, "quanta_with_the_chemical_potential_shifted_by_eV": {"-0.2": 1.69, "-0.1": 0.776, "+0.1": 1.51, "+0.2": 2.58}, "percent_in_the_up_spin": 85, "conductivity_over_the_bulk's_if_all_states_had_one_lifetime": 0.673}}, "density_of_states_at_the_chemical_potential_per_eV_and_atom_of_the_conductor": 0.158, "the_bulk's_density_of_states": 0.0445, "mean_of_the_two_faces'_work_functions_eV": 4.46, "adsorption_energy_eV_per_atom": -4.85, "moments_in_the_atoms'_spheres_muB": {"least": -0.03, "most": 0.74, "sum": 2.44}}, "PBEsol": {"lengths_scaled_by": 0.9915, "ballistic_conductance_along": {"[1-10]": {"in_quanta_of_2e2_over_h_per_nm_of_width": 3.08, "per_area_of_the_cross_section_per_fOhm_m2": 0.213, "the_bulk's_per_fOhm_m2": 0.0565, "over_the_bulk's": 3.76, "over_the_bare_film's": 0.866, "quanta_with_the_chemical_potential_shifted_by_eV": {"-0.2": 2.11, "-0.1": 2.8, "+0.1": 3.46, "+0.2": 3.39}, "conductivity_over_the_bulk's_if_all_states_had_one_lifetime": 1.51}, "[11-1]": {"in_quanta_of_2e2_over_h_per_nm_of_width": 3.02, "per_area_of_the_cross_section_per_fOhm_m2": 0.208, "the_bulk's_per_fOhm_m2": 0.0316, "over_the_bulk's": 6.58, "over_the_bare_film's": 1.07, "quanta_with_the_chemical_potential_shifted_by_eV": {"-0.2": 1.87, "-0.1": 2.57, "+0.1": 2.87, "+0.2": 2.74}, "conductivity_over_the_bulk's_if_all_states_had_one_lifetime": 3.77}}, "density_of_states_at_the_chemical_potential_per_eV_and_atom_of_the_conductor": 0.621, "the_bulk's_density_of_states": 0.0483, "mean_of_the_two_faces'_work_functions_eV": 4.43, "adsorption_energy_eV_per_atom": -4.73, "moments_in_the_atoms'_spheres_muB": "none"}, "RPBE": {"lengths_scaled_by": 1.0074, "ballistic_conductance_along": {"[1-10]": {"in_quanta_of_2e2_over_h_per_nm_of_width": 2.38, "per_area_of_the_cross_section_per_fOhm_m2": 0.161, "the_bulk's_per_fOhm_m2": 0.0556, "over_the_bulk's": 2.9, "over_the_bare_film's": 1.22, "quanta_with_the_chemical_potential_shifted_by_eV": {"-0.2": 1.9, "-0.1": 2.09, "+0.1": 2.69, "+0.2": 2.99}, "percent_in_the_up_spin": 61, "conductivity_over_the_bulk's_if_all_states_had_one_lifetime": 1.1}, "[11-1]": {"in_quanta_of_2e2_over_h_per_nm_of_width": 2.59, "per_area_of_the_cross_section_per_fOhm_m2": 0.176, "the_bulk's_per_fOhm_m2": 0.0312, "over_the_bulk's": 5.64, "over_the_bare_film's": 0.78, "quanta_with_the_chemical_potential_shifted_by_eV": {"-0.2": 1.74, "-0.1": 2.5, "+0.1": 2.24, "+0.2": 2.79}, "percent_in_the_up_spin": 54, "conductivity_over_the_bulk's_if_all_states_had_one_lifetime": 3.0}}, "density_of_states_at_the_chemical_potential_per_eV_and_atom_of_the_conductor": 0.622, "the_bulk's_density_of_states": 0.0529, "mean_of_the_two_faces'_work_functions_eV": 4.27, "adsorption_energy_eV_per_atom": -4.37, "moments_in_the_atoms'_spheres_muB": {"least": -0.02, "most": 0.41, "sum": 0.67}}, "PBEsol+SOC": {"lengths_scaled_by": 0.9915, "ballistic_conductance_along": {"[1-10]": {"in_quanta_of_2e2_over_h_per_nm_of_width": 3.06, "per_area_of_the_cross_section_per_fOhm_m2": 0.211, "the_bulk's_per_fOhm_m2": 0.0474, "over_the_bulk's": 4.46, "quanta_with_the_chemical_potential_shifted_by_eV": {"-0.2": 2.09, "-0.1": 2.71, "+0.1": 3.44, "+0.2": 3.34}, "conductivity_over_the_bulk's_if_all_states_had_one_lifetime": 1.96}, "[11-1]": {"in_quanta_of_2e2_over_h_per_nm_of_width": 2.96, "per_area_of_the_cross_section_per_fOhm_m2": 0.204, "the_bulk's_per_fOhm_m2": 0.0274, "over_the_bulk's": 7.44, "quanta_with_the_chemical_potential_shifted_by_eV": {"-0.2": 1.84, "-0.1": 2.53, "+0.1": 2.77, "+0.2": 2.65}, "conductivity_over_the_bulk's_if_all_states_had_one_lifetime": 4.68}}, "density_of_states_at_the_chemical_potential_per_eV_and_atom_of_the_conductor": 0.625, "the_bulk's_density_of_states": 0.0473}}, "agreement_on_the_conductance_per_area": {"[1-10]": {"range_across_methods_as_percent_of_their_mean": 91, "it_is": "above the bulk's in every method"}, "[11-1]": {"range_across_methods_as_percent_of_their_mean": 103, "it_is": "above the bulk's in every method"}}, "inside_the_film": {"about": "In r²SCAN. The shares of the conductance along [1-10] weigh each state by its projections on the atoms' spheres, which favour d orbitals.", "layers": 10, "spacings_of_the_top_layers_in_the_bulk_and_here_A": [[0.372, 0.11], [1.893, 1.997], [0.372, 0.426]], "the_cover": {"atoms_per_nm2": 3.2, "height_over_the_conductor's_highest_atom_A": 1.38, "bonds_within_1.25_times_its_shortest_A": {"Nb": [2.16, 2.18]}, "percent_of_the_conductance": 0.8}, "percent_of_the_conductance_by_layer_from_the_top": [["Nb2", 34.6], ["As2", 4.7], ["Nb2", 9.9], ["As2", 1.0], ["Nb2", 8.5], ["As2", 1.2], ["Nb2", 14.7], ["As2", 1.6], ["Nb2", 21.6], ["As2", 1.5]]}, "structure_in_r²SCAN": {"repeat_A": [[4.9062, 0.0, 0.0], [0.0, 6.3826, 0.0]], "currents'_directions": {"[1-10]": [1.0, 0.0, 0.0], "[11-1]": [0.0, -1.0, 0.0]}, "atoms_A": [["As", 3.78, 0.301, 7.373], ["As", 2.333, 3.494, 7.373], ["Nb", 1.296, 5.802, 7.978], ["Nb", -0.091, 2.612, 7.979], ["As", 1.204, 1.286, 9.782], ["As", 0.004, 4.477, 9.784], ["Nb", 3.662, 0.378, 10.084], ["Nb", 2.453, 3.567, 10.084], ["As", 3.663, 2.206, 12.035], ["As", 2.452, 5.399, 12.03], ["Nb", 1.207, 1.3, 12.392], ["Nb", 0.002, 4.489, 12.396], ["As", 1.227, 3.132, 14.264], ["As", -0.008, -0.061, 14.267], ["Nb", 3.666, 2.243, 14.697], ["Nb", 2.468, 5.41, 14.686], ["As", 3.6, 4.077, 16.752], ["As", 2.482, 0.824, 16.624], ["Nb", 1.124, 3.038, 16.794], ["Nb", 0.014, -0.002, 16.802], ["F", 0.167, 1.659, 18.178]], "their_moments_muB": [-0.03, -0.03, 0.73, 0.73, -0.02, -0.02, 0.02, 0.01, 0.0, 0.0, 0.04, 0.05, -0.01, -0.01, -0.01, 0.02, -0.02, -0.01, 0.6, 0.33, 0.0]}, "notes_on_the_results": {"doubts": ["It has moments in r²SCAN, unlike the bulk in these runs. r²SCAN tends to overestimate a metal's moments, so they may be too large or spurious.", "The methods differ by over half on the largest moment, which is part of their spread.", "In r²SCAN the conductance changes by over half within 0.1 eV of the chemical potential, so a small error in the levels would move it much."]}, "run_times": ["r²SCAN relaxation of a bulk crystal, in VASP, 2 runs (4 atoms): 49 to 277 s each on 16 vCPUs (AMD EPYC).", "r²SCAN bands of a bulk crystal, in VASP (4 atoms): 8,225 s on 32 vCPUs (AMD EPYC).", "PBEsol relaxation of a bulk crystal, in VASP, 2 runs (4 atoms): 22 to 97 s each on 16 vCPUs (AMD EPYC, Intel Xeon).", "PBEsol bands of a bulk crystal, in VASP (4 atoms): 2,937 s on 32 vCPUs (AMD EPYC).", "RPBE relaxation of a bulk crystal, in VASP, 2 runs (4 atoms): 27 to 112 s each on 16 vCPUs (AMD EPYC, Intel Xeon).", "RPBE bands of a bulk crystal, in VASP (4 atoms): 5,113 s on 32 vCPUs (AMD EPYC).", "PBEsol bands with spin–orbit coupling of a bulk crystal, in VASP (4 atoms): 16,429 s on 32 vCPUs (AMD EPYC).", "PBEsol relaxation of a film, in VASP, 10 runs (20 to 21 atoms): 201 to 1,920 s each on 32 vCPUs (AMD EPYC, Intel Xeon).", "r²SCAN relaxation of a film, in VASP, 6 runs (20 to 21 atoms): 1,116 to 7,096 s each on 32 vCPUs (AMD EPYC, Intel Xeon).", "r²SCAN single point of a film, in VASP, 9 runs (20 to 21 atoms): 749 to 5,060 s each on 32 vCPUs (AMD EPYC, Intel Xeon).", "r²SCAN bands of a film, in VASP, 2 runs (20 to 21 atoms): 4,974 to 9,215 s each on 32 vCPUs (AMD EPYC, Intel Xeon).", "r²SCAN single point of a bulk crystal, in VASP (4 atoms): 578 s on 16 vCPUs (AMD EPYC).", "PBEsol bands of a film, in VASP, 2 runs (20 to 21 atoms): 2,350 to 5,834 s each on 32 vCPUs (AMD EPYC).", "PBEsol single point of a film, in VASP, 3 runs (20 to 21 atoms): 750 to 2,100 s each on 32 vCPUs (AMD EPYC, Intel Xeon).", "PBEsol single point of a bulk crystal, in VASP (4 atoms): 184 s on 16 vCPUs (AMD EPYC).", "RPBE bands of a film, in VASP, 2 runs (20 to 21 atoms): 2,431 to 4,547 s each on 32 vCPUs (Intel Xeon).", "RPBE single point of a film, in VASP, 3 runs (20 to 21 atoms): 1,081 to 3,632 s each on 32 vCPUs (AMD EPYC).", "RPBE single point of a bulk crystal, in VASP (4 atoms): 265 s on 16 vCPUs (AMD EPYC).", "PBEsol relaxation of a film, in VASP, which ended unfinished, 2 runs (21 atoms): 2,705 to 4,641 s each on 32 vCPUs (AMD EPYC, Intel Xeon).", "r²SCAN relaxation of a film, in VASP, which ended unfinished, 3 runs (21 atoms): 4,571 to 5,490 s each on 32 vCPUs (AMD EPYC, Intel Xeon).", "r²SCAN relaxation of a molecule, in VASP, 2 runs (2 atoms): 22 to 31 s each on 16 vCPUs (AMD EPYC).", "r²SCAN single point of a molecule, in VASP (2 atoms): 42 s on 16 vCPUs (AMD EPYC).", "PBEsol relaxation of a molecule, in VASP, 2 runs (2 atoms): 6 to 47 s each on 16 vCPUs (AMD EPYC).", "PBEsol single point of a molecule, in VASP (2 atoms): 12 s on 16 vCPUs (AMD EPYC).", "RPBE relaxation of a molecule, in VASP, 2 runs (2 atoms): 8 to 17 s each on 16 vCPUs (AMD EPYC).", "RPBE single point of a molecule, in VASP (2 atoms): 12 s on 16 vCPUs (AMD EPYC).", "PBEsol bands with spin–orbit coupling of a film, in VASP (21 atoms): 9,683 s on 32 vCPUs (AMD EPYC)."]}